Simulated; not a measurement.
{"series": "Guests making the same hops into vacancies of amorphous Ru₅₀Ta₅₀, in which only the guest changes", "guest": "P", "host": "amorphous Ru₅₀Ta₅₀", "what": "One P atom on a site of Ru or Ta, hopping into a vacancy of that site's element beside it. A real glass needn't diffuse by vacancies, which can close up, above all when it's warm.", "method": "Plane-wave PAW DFT in our DFT code, in neutral cells at the host's own lattice, with a Gaussian smearing of 0.1 eV and no vibrational terms. r²SCAN relaxed the atoms to about 0.025 eV/Å, and ran climbing-image elastic bands to 0.06, at the one k-point (¼, ¼, ¼) and without the program's default test that a top has only one unstable direction. Its energies are single points with a search for lower electronic states, on a shifted 2×2×2 mesh, with a smooth cutoff centred on 510 eV, and are extrapolated to no smearing. PBEsol and RPBE have the same structures, scaled to the host's volume in that functional, with no relaxation or search of their own, so a very low barrier can come out negative. They start from r²SCAN's state, or for a foreign guest from V to Ni afresh, with a moment on it.", "search": "The learned potential PET-MAD-S 1.6 tried 24 random vacancies, each with up to three of its nearest like atoms. 15 stayed open at both ends of a hop with a barrier, and each took its easiest such hop. r²SCAN ran 12 of them for the host's own atom, and these are among those that it confirmed. So they aren't a fair sample of all its sites, and probably favour that atom over a guest. A guest starts from that atom's band. The potential also relaxed three bowed paths for it, and r²SCAN ran the lowest that went another way, if that was about as low. Other neighbours' hops, and the vacancy's way back round the guest, weren't tried.", "definitions": "The substitution energy is that of exchanging a host atom for the guest, with both elements as reservoirs. It and the binding count from any lower state to which the host relaxed once its atom was put back (host_settled_by_eV). A vacancy's formation energy is against its own element too. The binding is positive where the guest makes the vacancy cheaper to form. The barrier is the path's top over its start. The activation over the host's own atom is the guest's barrier, less that atom's on the same hop and less the binding. An element's reference is its crystal, relaxed in each functional: black P, which swells by over 30% in RPBE; hexagonal close-packed Ru; body-centred cubic Ta. A rate is (kT/h) exp(−barrier/kT), with that prefactor assumed, for a guest that is already at the start. It ignores the hop back, and so is no rate of diffusion. Neighbours lie within 0.45 Å of the sum of the two covalent radii. Charges and volumes are Bader's, and are null where the program warned of unstable basins at or beside the guest, and for Be, whose charges proved erratic. Moments are Hirshfeld's, and in a host that is otherwise no magnet a small one on the cell alone may be an artefact. atoms_near lists those within 3.6 Å of the guest, by their x, y and z from it in Å. band is at the one k-point, and gives each image's distance of the guest from its start in Å, and its energy in eV. Of the other bands, an unfinished one was usually stopped as too high, so its top is no saddle, and one to no well ends under 0.05 eV below its top. band's_warnings are the program's own codes. estimated_change_at_a_relaxed_volume_eV comes from the pressures and the bulk modulus, and isn't included in any value.", "lab_check": "This missed its check. In 14 cases in glasses of metals alone, changes between guests in the main method's mean activation over the host's own atom were set against those in measured activation energies of diffusion (Hahn et al., 1987; Dörner and Mehrer, 1991; Sharma et al., 1994; Faupel et al., 2003). They were off by a mean of 0.28 eV, or 99% of their measured size, and 3 of the 6 over 0.3 eV had the right sign. No barrier, binding, substitution energy or vacancy's energy was checked by itself.", "known_errors": "Sites differ, and one guest's barriers in one host scatter by a median 60% of their mean. A missed path leaves a barrier too high. Twice as many bowed paths from another seed moved 48 barriers by a mean of 0.000 eV (0.0% of their mean size). Going from the one k-point to the mesh moved 1309 barriers of voids and vacancies by a mean of 0.05 eV (5% of their mean size), and a 3×3×3 mesh then moved 16 voids' barriers by a mean of 0.02 eV (1% of their mean size). VASP's r²SCAN, on the same structures, differed from 23 barriers by a mean of 0.005 eV (0.5% of their mean size). The test of a top's order left 13 voids' barriers unchanged, 12 of them in metallic glasses. Three more, in trial cells of nitrides, gave no comparison, as the repeat found a lower start. No larger cell was tried.", "the_host": {"cells": "3 periodic cells with no surface, chosen from four or five for a low energy and no strong Bragg peak, though so small a cell can be partly ordered or demixed. Learned potentials quenched them from the melt (NEP89, under 1 GPa, at about 9 K/ps; PET-MAD-S 1.6 at about 60 and 70 K/ps). The learned PET-MAD-S 1.6 annealed each briefly and kept whichever of 550 or more local disturbances, swaps of unlike atoms among them, lowered it, and r²SCAN relaxed it to about zero stress. Such a glass can still settle further, and a deposited film can be more porous, less pure or crystalline.", "atoms_in_a_cell": {"Ru": 50, "Ta": 50}, "in_r²SCAN_without_spin": {"density_g_cm3": 14.5, "one_cell's_rough_bulk_modulus_GPa": 250, "states_at_the_Fermi_level_per_eV_and_atom": 0.72, "mean_Bader_charges_e": {"Ru": -1.0, "Ta": 1.0}}}, "over_the_hops": {"on_Ru_sites": {"substitution_energy_eV": {"count": 2, "mean": {"r²SCAN": -1.1, "PBEsol": -1.3, "RPBE": -0.94}, "r²SCAN's_range": [-1.4, -0.81], "r²SCAN's_standard_error": 0.29, "methods'_agreement_beyond_0.05_eV": {"on_each_member's_sign": {"agree": 2, "disagree": 0}, "on_each_pair's_order": {"agree": 1, "disagree": 0}}}, "binding_to_the_vacancy_eV": {"count": 2, "mean": {"r²SCAN": 0.09, "PBEsol": 0.13, "RPBE": 0.1}, "r²SCAN's_range": [-0.07, 0.25], "r²SCAN's_standard_error": 0.16, "methods'_agreement_beyond_0.05_eV": {"on_each_member's_sign": {"agree": 1, "disagree": 0, "too_close_to_tell": 1}, "on_each_pair's_order": {"agree": 1, "disagree": 0}}}, "barrier_eV": {"count": 2, "mean": {"r²SCAN": 0.65, "PBEsol": 0.67, "RPBE": 0.56}, "r²SCAN's_range": [0.22, 1.08], "r²SCAN's_standard_error": 0.43, "methods'_agreement_beyond_0.05_eV": {"on_each_member's_sign": {"agree": 2, "disagree": 0}, "on_each_pair's_order": {"agree": 1, "disagree": 0}}}, "activation_over_the_host's_own_atom_eV": {"count": 2, "mean": {"r²SCAN": -0.14, "PBEsol": -0.12, "RPBE": -0.16}, "r²SCAN's_range": [-0.37, 0.08], "r²SCAN's_standard_error": 0.23, "methods'_agreement_beyond_0.05_eV": {"on_each_member's_sign": {"agree": 1, "disagree": 0, "too_close_to_tell": 1}, "on_each_pair's_order": {"agree": 1, "disagree": 0}}}}, "on_Ta_sites": {"substitution_energy_eV": {"count": 2, "mean": {"r²SCAN": -0.02, "PBEsol": -0.17, "RPBE": 0.06}, "r²SCAN's_range": [-0.81, 0.76], "r²SCAN's_standard_error": 0.78, "methods'_agreement_beyond_0.05_eV": {"on_each_member's_sign": {"agree": 2, "disagree": 0}, "on_each_pair's_order": {"agree": 1, "disagree": 0}}}, "binding_to_the_vacancy_eV": null, "barrier_eV": {"count": 2, "mean": {"r²SCAN": 0.43, "PBEsol": 0.4, "RPBE": 0.4}, "r²SCAN's_range": [0.35, 0.51], "r²SCAN's_standard_error": 0.08, "methods'_agreement_beyond_0.05_eV": {"on_each_member's_sign": {"agree": 2, "disagree": 0}, "on_each_pair's_order": {"agree": 1, "disagree": 0}}}, "activation_over_the_host's_own_atom_eV": null}}, "hops": [{"hop": 1, "cell": 1, "between_sites_of": "Ru", "barrier_eV": {"r²SCAN": 0.22, "PBEsol": 0.28, "RPBE": 0.21}, "end_over_start_eV": {"r²SCAN": -0.6, "PBEsol": -0.55, "RPBE": -0.56}, "substitution_energy_eV": {"r²SCAN": -1.4, "PBEsol": -1.58, "RPBE": -1.22}, "binding_to_the_vacancy_eV": {"r²SCAN": -0.07, "PBEsol": 0.02, "RPBE": -0.04}, "activation_over_the_host's_own_atom_eV": {"r²SCAN": 0.08, "PBEsol": 0.02, "RPBE": 0.05}, "barrier_of_the_host's_own_atom_eV": {"r²SCAN": 0.21, "PBEsol": 0.24, "RPBE": 0.19}, "vacancy's_formation_energy_with_no_guest_eV": {"r²SCAN": 2.15, "PBEsol": 2.3, "RPBE": 2.03}, "barrier_in_VASP_on_the_same_structures_eV": {"r²SCAN": 0.22}, "log10_of_the_hop's_rate_per_s": {"100 °C": {"r²SCAN": 9.9, "PBEsol": 9.2, "RPBE": 10.0, "spread": 0.8}, "400 °C": {"r²SCAN": 11.5, "PBEsol": 11.1, "RPBE": 11.5, "spread": 0.4}}, "in_r²SCAN": {"with_no_vacancy": {"distance_from_the_site_Å": 0.3, "neighbours": {"Ru": {"count": 4, "shortest_Å": 2.38, "mean_Å": 2.47}, "Ta": {"count": 6, "shortest_Å": 2.54, "mean_Å": 2.77}}, "charge_e": -0.98, "volume_Å³": 14.8, "moment_μB": 0.0}, "at_the_start": {"neighbours": {"Ru": {"count": 3, "shortest_Å": 2.37, "mean_Å": 2.57}, "Ta": {"count": 6, "shortest_Å": 2.53, "mean_Å": 2.72}}, "charge_e": -1.09, "volume_Å³": 17.0, "moment_μB": 0.0, "atoms_near": "Ru -1.94 -1.18 -0.66; Ru 2.23 -1.05 -0.50; Ta 0.16 2.21 1.22; Ta 0.03 -0.76 -2.45; Ta 1.50 -0.50 2.18; Ta 1.70 1.67 -1.28; Ru -1.12 -1.80 1.88; Ta 0.15 -2.85 -0.04; Ta -2.59 0.72 1.32; Ru 2.85 1.46 1.01; Ru -0.53 0.54 3.45"}, "at_the_top": {"neighbours": {"Ru": {"count": 2, "shortest_Å": 2.31, "mean_Å": 2.62}, "Ta": {"count": 5, "shortest_Å": 2.49, "mean_Å": 2.7}}, "charge_e": -1.07, "volume_Å³": 18.0, "moment_μB": 0.0, "atoms_near": "Ru -1.61 -1.65 -0.25; Ta 0.56 1.84 1.59; Ta 0.40 -1.25 -2.13; Ta 2.07 1.21 -0.94; Ta -2.15 0.32 1.72; Ru 2.52 -1.46 -0.12; Ta -0.34 1.72 -2.64; Ta 1.87 -0.92 2.51; Ta 0.49 -3.23 0.34; Ru -0.77 -2.26 2.27; Ru 0.45 3.23 -0.86; Ta -2.61 0.05 -2.35"}, "moving_most_across_the_top": "the guest", "at_the_end": {"neighbours": {"Ru": {"count": 3, "shortest_Å": 2.46, "mean_Å": 2.66}, "Ta": {"count": 6, "shortest_Å": 2.55, "mean_Å": 2.7}}, "charge_e": -1.18, "volume_Å³": 18.0, "moment_μB": 0.0}, "jump_Å": 1.83, "neighbours_left_behind": 4, "other_atoms_that_moved_over_1_Å": [], "band": [[0.0, 0.0], [0.2, 0.05], [0.7, 0.18], [1.1, -0.04], [1.6, -0.44], [1.8, -0.59], [1.8, -0.62]], "moved_with_spin": false, "rise_in_the_cell's_pressure_from_start_to_top_GPa": 0.14, "estimated_change_at_a_relaxed_volume_eV": {"barrier": 0.01}}}, {"hop": 2, "cell": 1, "between_sites_of": "Ta", "no_binding": "Beside the vacancy the guest led to an arrangement that is lower for the host's own atom too, and that gain would count as binding.", "barrier_eV": {"r²SCAN": 0.35, "PBEsol": 0.33, "RPBE": 0.31}, "end_over_start_eV": {"r²SCAN": -0.19, "PBEsol": -0.28, "RPBE": -0.14}, "substitution_energy_eV": {"r²SCAN": -0.81, "PBEsol": -0.93, "RPBE": -0.68}, "barrier_of_the_host's_own_atom_eV": {"r²SCAN": 0.49, "PBEsol": 0.47, "RPBE": 0.48}, "vacancy's_formation_energy_with_no_guest_eV": {"r²SCAN": 2.5, "PBEsol": 2.61, "RPBE": 2.3}, "log10_of_the_hop's_rate_per_s": {"100 °C": {"r²SCAN": 8.1, "PBEsol": 8.4, "RPBE": 8.7, "spread": 0.6}, "400 °C": {"r²SCAN": 10.5, "PBEsol": 10.7, "RPBE": 10.8, "spread": 0.3}}, "in_r²SCAN": {"with_no_vacancy": {"distance_from_the_site_Å": 0.8, "neighbours": {"Ru": {"count": 4, "shortest_Å": 2.41, "mean_Å": 2.58}, "Ta": {"count": 5, "shortest_Å": 2.57, "mean_Å": 2.71}}, "charge_e": -1.01, "volume_Å³": 16.7, "moment_μB": 0.0}, "at_the_start": {"neighbours": {"Ru": {"count": 4, "shortest_Å": 2.4, "mean_Å": 2.58}, "Ta": {"count": 4, "shortest_Å": 2.56, "mean_Å": 2.72}}, "charge_e": -0.81, "volume_Å³": 16.0, "moment_μB": 0.0, "atoms_near": "Ru -2.24 -0.66 0.55; Ru -1.51 1.94 -0.05; Ru 0.44 -1.06 2.20; Ta 1.72 -0.73 -1.76; Ta -0.89 1.12 2.37; Ta -1.35 0.01 -2.42; Ta 0.65 2.04 -1.79; Ru -0.74 -2.38 -1.62; Ru 1.64 -2.55 0.10; Ru 2.51 1.67 0.55; Ta -0.94 -2.96 0.99; Ta 0.59 3.22 0.76"}, "at_the_top": {"neighbours": {"Ru": {"count": 4, "shortest_Å": 2.34, "mean_Å": 2.53}, "Ta": {"count": 3, "shortest_Å": 2.47, "mean_Å": 2.64}}, "charge_e": -0.7, "volume_Å³": 15.9, "moment_μB": 0.0, "atoms_near": "Ru 0.18 -1.16 2.02; Ru 1.04 -2.05 -0.52; Ta -1.42 1.27 1.57; Ru 1.50 2.01 -0.07; Ta 1.06 -0.11 -2.35; Ta -1.55 -2.35 0.55; Ru -2.90 -0.11 -0.21; Ru 3.05 0.04 -0.46; Ru -1.37 -1.80 -2.13; Ru -2.19 2.54 -0.64; Ta -0.04 2.63 -2.36; Ta -1.98 0.56 -2.88"}, "moving_most_across_the_top": "the guest", "at_the_end": {"neighbours": {"Ru": {"count": 5, "shortest_Å": 2.34, "mean_Å": 2.46}, "Ta": {"count": 4, "shortest_Å": 2.66, "mean_Å": 3.02}}, "charge_e": -0.57, "volume_Å³": 15.5, "moment_μB": 0.0}, "jump_Å": 3.45, "neighbours_left_behind": 6, "other_atoms_that_moved_over_1_Å": [], "band": [[0.0, 0.0], [0.5, 0.05], [0.7, 0.21], [1.0, 0.37], [1.5, 0.13], [1.9, -0.2], [2.3, -0.1], [2.6, 0.14], [3.0, 0.02], [3.5, -0.17]], "band's_warnings": ["neb_end_point"], "other_bands'_tops_eV": ["0.57"], "moved_with_spin": false, "rise_in_the_cell's_pressure_from_start_to_top_GPa": -0.01, "estimated_change_at_a_relaxed_volume_eV": {"barrier": 0.0}}}, {"hop": 3, "cell": 2, "between_sites_of": "Ru", "barrier_eV": {"r²SCAN": 1.08, "PBEsol": 1.06, "RPBE": 0.91}, "end_over_start_eV": {"r²SCAN": 0.87, "PBEsol": 0.96, "RPBE": 0.82}, "substitution_energy_eV": {"r²SCAN": -0.81, "PBEsol": -1.03, "RPBE": -0.65}, "binding_to_the_vacancy_eV": {"r²SCAN": 0.25, "PBEsol": 0.25, "RPBE": 0.23}, "activation_over_the_host's_own_atom_eV": {"r²SCAN": -0.37, "PBEsol": -0.27, "RPBE": -0.37}, "barrier_of_the_host's_own_atom_eV": {"r²SCAN": 1.19, "PBEsol": 1.08, "RPBE": 1.04}, "vacancy's_formation_energy_with_no_guest_eV": {"r²SCAN": 2.29, "PBEsol": 2.21, "RPBE": 2.06}, "log10_of_the_hop's_rate_per_s": {"100 °C": {"r²SCAN": -1.6, "PBEsol": -1.5, "RPBE": 0.6, "spread": 2.2}, "400 °C": {"r²SCAN": 5.1, "PBEsol": 5.2, "RPBE": 6.4, "spread": 1.3}}, "in_r²SCAN": {"with_no_vacancy": {"distance_from_the_site_Å": 0.3, "neighbours": {"Ru": {"count": 5, "shortest_Å": 2.33, "mean_Å": 2.56}, "Ta": {"count": 6, "shortest_Å": 2.66, "mean_Å": 2.88}}, "charge_e": -0.86, "volume_Å³": 15.3, "moment_μB": 0.0}, "at_the_start": {"neighbours": {"Ru": {"count": 4, "shortest_Å": 2.41, "mean_Å": 2.58}, "Ta": {"count": 6, "shortest_Å": 2.63, "mean_Å": 2.86}}, "charge_e": -0.94, "volume_Å³": 17.1, "moment_μB": 0.0, "atoms_near": "Ru -0.28 0.25 2.38; Ru -0.93 -0.84 -2.09; Ta 2.21 1.11 0.89; Ru 1.60 -1.59 1.39; Ta 0.42 -2.67 -0.68; Ta 0.01 2.82 -0.07; Ru -2.05 1.55 -1.17; Ta -2.70 -0.85 -0.11; Ta 0.79 1.22 -2.47; Ta -2.31 1.75 1.39; Ta -1.04 -2.37 1.94"}, "at_the_top": {"neighbours": {"Ru": {"count": 2, "shortest_Å": 2.46, "mean_Å": 2.47}, "Ta": {"count": 4, "shortest_Å": 2.44, "mean_Å": 2.58}}, "charge_e": -1.02, "volume_Å³": 18.5, "moment_μB": 0.0, "atoms_near": "Ta -0.78 -2.31 -0.15; Ru 0.43 -1.01 2.20; Ta 1.09 1.72 1.41; Ru -1.91 -0.26 -1.56; Ta -0.30 1.92 -1.80; Ta 2.08 -1.77 -0.33; Ru -0.06 -2.03 -2.71; Ru -1.43 0.78 3.14; Ru 1.75 3.04 -0.74"}, "moving_most_across_the_top": "the guest", "at_the_end": {"neighbours": {"Ru": {"count": 2, "shortest_Å": 2.51, "mean_Å": 2.64}, "Ta": {"count": 6, "shortest_Å": 2.5, "mean_Å": 2.65}}, "charge_e": -1.25, "volume_Å³": 18.2, "moment_μB": 0.0}, "jump_Å": 2.35, "neighbours_left_behind": 6, "other_atoms_that_moved_over_1_Å": [], "band": [[0.0, 0.0], [0.2, 0.08], [0.6, 0.52], [1.2, 1.11], [1.4, 1.12], [1.8, 1.06], [2.1, 0.9], [2.3, 0.77], [2.3, 0.82], [2.3, 0.77], [2.4, 0.68]], "other_bands'_tops_eV": ["1.12"], "moved_with_spin": false, "rise_in_the_cell's_pressure_from_start_to_top_GPa": 0.56, "estimated_change_at_a_relaxed_volume_eV": {"barrier": 0.02}}}, {"hop": 4, "cell": 3, "between_sites_of": "Ta", "no_binding": "The guest's places with and without the vacancy are 1.4 Å apart, so the difference between two sites might count as binding.", "barrier_eV": {"r²SCAN": 0.51, "PBEsol": 0.47, "RPBE": 0.48}, "end_over_start_eV": {"r²SCAN": 0.39, "PBEsol": 0.38, "RPBE": 0.39}, "substitution_energy_eV": {"r²SCAN": 0.76, "PBEsol": 0.59, "RPBE": 0.81}, "barrier_of_the_host's_own_atom_eV": {"r²SCAN": 1.18, "PBEsol": 1.02, "RPBE": 1.07}, "vacancy's_formation_energy_with_no_guest_eV": {"r²SCAN": 3.33, "PBEsol": 3.53, "RPBE": 3.11}, "log10_of_the_hop's_rate_per_s": {"100 °C": {"r²SCAN": 6.1, "PBEsol": 6.6, "RPBE": 6.4, "spread": 0.5}, "400 °C": {"r²SCAN": 9.4, "PBEsol": 9.6, "RPBE": 9.5, "spread": 0.2}}, "in_r²SCAN": {"with_no_vacancy": {"distance_from_the_site_Å": 0.5, "neighbours": {"Ru": {"count": 4, "shortest_Å": 2.31, "mean_Å": 2.4}, "Ta": {"count": 3, "shortest_Å": 2.85, "mean_Å": 2.91}}, "charge_e": -0.46, "volume_Å³": 15.4, "moment_μB": 0.0}, "at_the_start": {"neighbours": {"Ru": {"count": 6, "shortest_Å": 2.34, "mean_Å": 2.48}, "Ta": {"count": 1, "shortest_Å": 2.85, "mean_Å": 2.85}}, "charge_e": -0.42, "volume_Å³": 15.7, "moment_μB": 0.0, "atoms_near": "Ru -2.05 0.83 0.74; Ru 1.42 -1.70 0.85; Ru -1.47 -0.03 -1.89; Ru 1.07 1.31 -1.70; Ru 1.19 -1.38 -1.88; Ru -0.85 -0.84 2.51; Ta 1.87 0.67 2.05; Ru -0.71 3.00 -0.12; Ru -0.44 2.17 2.54; Ta 3.36 -0.22 -0.65"}, "at_the_top": {"neighbours": {"Ru": {"count": 5, "shortest_Å": 2.38, "mean_Å": 2.59}, "Ta": {"count": 3, "shortest_Å": 2.88, "mean_Å": 2.97}}, "charge_e": -0.46, "volume_Å³": 16.4, "moment_μB": 0.0, "atoms_near": "Ru -0.46 1.47 -1.82; Ru 0.13 0.55 2.33; Ru 2.38 -0.07 0.79; Ru -1.04 2.38 0.80; Ta 1.82 -2.12 -0.71; Ru -0.68 -2.62 -1.10; Ta -2.77 0.94 -0.62; Ru 2.29 0.19 -1.98; Ta 0.36 -1.05 -2.82; Ru -2.61 -1.54 0.27; Ru -0.64 -3.05 1.40; Ru -2.29 -0.79 -2.47; Ta 1.45 -1.90 2.55"}, "moving_most_across_the_top": "the guest", "at_the_end": {"neighbours": {"Ru": {"count": 6, "shortest_Å": 2.38, "mean_Å": 2.64}, "Ta": {"count": 3, "shortest_Å": 2.73, "mean_Å": 2.99}}, "charge_e": -0.47, "volume_Å³": 16.0, "moment_μB": 0.0}, "jump_Å": 2.25, "neighbours_left_behind": 3, "other_atoms_that_moved_over_1_Å": [], "band": [[0.0, 0.0], [0.3, 0.1], [0.7, 0.26], [1.1, 0.33], [1.4, 0.44], [1.8, 0.5], [1.9, 0.49], [2.2, 0.42]], "moved_with_spin": false, "rise_in_the_cell's_pressure_from_start_to_top_GPa": -0.33, "estimated_change_at_a_relaxed_volume_eV": {"barrier": -0.03}}}], "run_times": ["r²SCAN relaxations and elastic bands in our DFT code, for a hop into a vacancy, 4 runs (99 atoms): 35 to 49 s each on one H200.", "searches for lower electronic states, and single points in r²SCAN, PBEsol and RPBE, in our DFT code, 7 runs (99 to 100 atoms): 46 to 170 s each on one H200.", "a search for paths on the learned potential PET-MAD-S 1.6, 4 runs (99 atoms): 273 to 373 s each on 4 vCPUs (Intel Xeon).", "r²SCAN relaxations and elastic bands in our DFT code, for a hop into a vacancy, 4 runs (99 atoms): 36 to 98 s each on one H100.", "searches for lower electronic states, and single points in r²SCAN, PBEsol and RPBE, in our DFT code, 8 runs (99 to 100 atoms): 60 to 170 s each on one H100.", "r²SCAN relaxations in our DFT code, of a guest on the host's site, 4 runs (100 atoms): 337 to 1,532 s each on 8 vCPUs (AMD EPYC, Intel Xeon).", "r²SCAN relaxation of an element's crystal in our DFT code, 3 runs (1 to 4 atoms): 11 to 27 s each on 8 vCPUs (AMD EPYC).", "PBEsol relaxation of an element's crystal in our DFT code, 3 runs (1 to 4 atoms): 8 to 21 s each on 8 vCPUs (AMD EPYC).", "RPBE relaxation of an element's crystal in our DFT code, 3 runs (1 to 4 atoms): 8 to 36 s each on 8 vCPUs (AMD EPYC)."]}